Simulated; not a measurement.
{"formula": "NaTlF4", "space_group": "P3_121", "property": "large polarons", "method": {"name": "r²SCAN, by Fröhlich's model and Feynman's solution of it, from the band masses, the Born charges and the vibrations at Γ", "program": "dft", "known_error": "In our tests on six simple semiconductors and halides, the electrons' coupling lay within 20% of the value that follows from measurements in five (listed by Devreese, arXiv:cond-mat/0004497) and was half of it in CuCl (whose measured phonon we took from memory), and holes, edges of d or f bands and compounds of Pb, Bi or Po weren't tested."}, "notes": ["Spin–orbit coupling is left out. Where an edge is made of the levels of Tl, other than s levels, it can change that carrier's mass severalfold, and the other values change with the mass.", "Masses are in electron masses, at the polar phonons' energy from each band edge, and α is the Fröhlich coupling. The model leaves out short-range forces, which can trap a carrier whatever its α.", "The remaining notes are on the crystal's structure and ground state.", "The gap of a halide in r²SCAN is typically 25 to 35% too narrow, by our tests."], "values": {"electron_frohlich_coupling": 3.62, "electron_polaron_binding_meV": 163, "electron_polaron_mass_m_e": 1.3, "hole_frohlich_coupling": null, "hole_polaron_binding_meV": null, "hole_polaron_mass_m_e": null, "mean_longitudinal_polar_phonon_meV": 43}, "structure": {"cell": {"a": 7.622, "c": 9.476}, "sites": [["Na", "6c", 0.1703, 0.5023, 0.3227], ["Tl", "3a", 0.1733, 0, "1/3"], ["Tl", "3a", 0.66, 0, "1/3"], ["F", "6c", 0.0051, 0.155, 0.4148], ["F", "6c", 0.0208, 0.6902, 0.4207], ["F", "6c", 0.1466, 0.4822, 0.5732], ["F", "6c", 0.1845, 0.4881, 0.072]], "relaxed_in": "r²SCAN", "starting_structure": "a calculated one from the Materials Cloud three-dimensional crystals database, as copied in the data set Massive Atomic Diversity"}, "ground_state": {"method": "r²SCAN", "program": "dft", "energy_above_hull_meV_per_atom": 0, "magnetic_order": "none"}, "notes_on_the_results": {"notes": ["ε∞ is 2.62 and ε₀ is 8.77, and 1/ε∞ − 1/ε₀, as a mean over directions, is 0.268. The longitudinal polar modes that screen most lie between 31 and 58 meV.", "Electrons, at Γ: the conductivity mass is 0.56, and α uses ⟨√m⟩² = 0.56. Summed over the polar modes, α is 3.62, and with a mean phonon of 43 meV the length √(ħ/2mω) is 12.7 Å. The polaron is bound by 163 meV, and its mass is 1.3.", "Holes, at L: the conductivity mass is 6.9, and α uses ⟨√m⟩² = 6.4. Summed over the polar modes, α is 12.18, and with a mean phonon of 43 meV the length √(ħ/2mω) is 3.7 Å. The polaron is bound by 795 meV, and its mass is 3300. With the band's anisotropy, the coupling adds to the polaron's mass, to first order, as α = 15.63 would in a round band. By direction and band, the masses run from about 2.5 to 31 or more, so one mass stands for them only roughly. The polaron's binding and mass are unsure, since so strongly coupled a carrier may well trap itself and hop, which a large polaron's model doesn't describe. None of these numbers for the holes counts as a value, since in some directions their band turns back short of the energy at which its mass is fitted, so that the fitted masses jump from one direction to the next.", "Each band within 0.12 eV of an edge is calculated out to 0.4 Å⁻¹ from it, and interpolated smoothly between the calculated directions. The conductivity mass is from the carriers' mean squared speed in those bands, by Boltzmann's weights. Their kT is set to two fifths of the phonons' energy, so that a parabolic band's current would be carried at that energy.", "For the coupling and the range of masses, a band is taken as a parabola in each direction, which understates α and the polaron's mass where it flattens further out. Where it doesn't reach the phonons' energy, the parabola is fitted where it comes nearest to that, and is rough. In the coupling, a split-off band counts by its Boltzmann factor at 300 K, or is left out if it's over 0.04 eV away and flat in some direction. A polaron's mass is the conductivity mass times the factor that Feynman's whole solution gives for the ellipsoid that best fits its band."]}, "run_times": {"this_property": ["r²SCAN DFPT Γ-point phonons, permittivity and Born charges with their ground state (36 atoms, 18 k-points, further k-points of its own for the field's response): 3.8 min on 16 vCPUs (Intel Xeon).", "r²SCAN single point with band energies, 2 runs (36 atoms, 18 k-points): 29 s (bands at 98 k-points) and 61 s (bands at 56 k-points) on 16 vCPUs.", "Together these used 85 vCPU-minutes."]}}